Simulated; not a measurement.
{"formula": "TbSeBr", "space_group": "Pmmn", "property": "electric field gradients and quadrupole couplings", "method": {"name": "r²SCAN+rVV10", "program": "our DFT code", "known_error": "In our tests on 74 crystals, 83 quadrupole couplings of various elements lay typically 10% from the measured ones, and within 25% four times in five, though small ones can be far off."}, "notes": ["The gradients are for atoms at rest. Vzz is the tensor's principal value of largest size. A coupling is the size of eQVzz/h, for the isotope's tabulated quadrupole moment Q (Stone, IAEA, INDC(NDS)-0833, 2021).", "Any hyperfine field from the 4f moments of Tb is left out.", "The remaining notes are on the crystal's structure and ground state.", "Tb is calculated as trivalent, with its 4f electrons held in the core, so their moment and levels are left out. Its PAW file is pslibrary's, regenerated with an added f projector that was set by agreement with VASP.", "The gap in r²SCAN+rVV10 is usually too narrow, but the 4f levels that are left out, above all Pr's and Tb's, can really lie inside a wide gap, and make the real one narrower still."], "structure": {"origin_choice": 2, "cell": {"a": 4.126, "b": 5.637, "c": 7.937}, "sites": [["Tb", "2a", 0.25, 0.25, 0.1464], ["Se", "2b", 0.25, 0.75, 0.105], ["Br", "2b", 0.25, 0.75, 0.6118]], "relaxed_in": "r²SCAN+rVV10", "starting_structure": "a calculated one, made by putting other elements into a structure from the Materials Project or the Crystallography Open Database and relaxing it with the learned potential PET-OMat"}, "values": {"sites": {"Tb": {"Vzz_1e21_V_per_m2": null}, "Se": {"Vzz_1e21_V_per_m2": 2.06, "asymmetry": 0.49}, "Br": {"Vzz_1e21_V_per_m2": -8.44, "asymmetry": 0.36, "Vzz_axis": "along b", "isotope": "79Br", "quadrupole_coupling_size_MHz": 63.0, "highest_NQR_line_MHz": 32.1}}}, "ground_state": {"method": "r²SCAN+rVV10", "program": "our DFT code", "energy_above_hull_meV_per_atom": 8, "magnetic_order_without_4f_moments": "none"}, "notes_on_the_results": {"notes": ["In 10²¹ V/m², Vzz comes out as −3.04 (asymmetry 0.41) at Tb. That isn't given as a value, since the 4f electrons are frozen as a round shell, which leaves out their own gradient.", "By Löwdin's projections, Br's p orbital along the axis of Vzz holds 1.85 electrons, and the two across it 1.76 each on average. These counts move charge from anions to cations, so they compare only between sites with like neighbours, and to about 0.03 electron. In our tests an imbalance of under 0.2 electron followed the gradient poorly."]}, "run_times": {"this_property": ["Our DFT code, r²SCAN+rVV10 single point with electric field gradients (6 atoms, 210 k-points): 21 s on 4 vCPUs (Intel Xeon).", "Our DFT code, r²SCAN+rVV10 single point (6 atoms, 210 k-points): 27 s on 4 vCPUs (Intel Xeon).", "Together these used 3.2 vCPU-minutes."]}}